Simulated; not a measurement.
{"formula": "Sr3Ag2Sn", "space_group": "Cmmm", "property": "relaxed structure and formation energy", "method": {"name": "r²SCAN", "program": "dft", "known_error": "On alloys and other crystals with few anions or none in our tests, it missed measured formation enthalpies by 0.05 eV per atom and volumes by 1.5% on average. Its competing phases and elements may have used any of our builds. Put on one zero, their energies agreed within 0.13 meV per atom in nine of ten, but about one magnetic run in fifty ended in another state."}, "notes": ["A learned potential took the relaxation's first steps, and DFT finished it. No distortion of lower symmetry was looked for, except any that an order of spins or orbitals brings, so the crystal may be unstable against one.", "The values with spin–orbit coupling rest on a further run, with no atom moved. All the others leave it out.", "The hull is built from a list of measured and predicted phases of these elements, in the same method. Most of those were relaxed by a learned potential and then loosely by DFT, which in a few left the potential's cell as it was.", "In our tests the cohesive energies of 22 transition metals missed by 0.4 eV per atom on average, and a compound carries its elements' errors in proportion.", "The states at the Fermi level are averaged over about 0.1 eV.", "A label such as Sr1 counts that element's sites, in the structure's order.", "The formation energy is relative to fcc Sr (ferromagnetic in r²SCAN, unlike the real metal; the moments lower that metal by about 8 meV per Sr atom), fcc Ag and grey Sn.", "Our list of phases has no other structure of this formula, so none was compared.", "r²SCAN puts grey tin, the reference for Sn, about 0.1 eV per atom too far below white tin, the metal (against the real difference in Mehl et al., arXiv:2010.07168). So a metal's formation energy can be about 0.1 eV too high for each Sn atom, as our fit to measured intermetallics also finds, with a wide scatter. That changes its energy above the hull only where elemental Sn is a competing phase."], "values": {"formation_energy_eV_per_atom": -0.422, "energy_above_hull_meV_per_atom": 98, "cohesive_energy_eV_per_atom": 2.82, "band_gap_eV": 0.0, "states_at_fermi_level_per_eV_per_atom": 0.34, "unenhanced_sommerfeld_coefficient_mJ_per_K2_per_mol_of_atoms": 0.8, "density_g_per_cm3": 5.36, "volume_Å3_per_atom": 30.85, "magnetic_order": "none", "formation_energy_with_spin_orbit_eV_per_atom": -0.421, "band_gap_with_spin_orbit_eV": 0.0, "states_at_fermi_level_with_spin_orbit_per_eV_per_atom": 0.34, "dimensions_of_bonding": 3, "is_polar": false, "nearest_neighbours_Å": {"Sr–Ag": 3.39, "Sr–Sn": 3.42}, "neighbours": {"Sr1": "4 Sn at 3.42 Å, 4 Ag at 3.43 Å and 6 Sr (2 at 3.93 and 4 at 3.98 Å)", "Sr2": "6 Ag (2 at 3.39 and 4 at 3.42 Å), 2 Sn at 3.44 Å and 6 Sr (4 at 3.93 and 2 at 3.98 Å)", "Ag": "8 Sr (2 at 3.39, 4 at 3.42 and 2 at 3.43 Å)", "Sn": "8 Sr (4 at 3.42 and 4 at 3.44 Å)"}, "shortest_distances_of_other_pairs_Å": {"Ag–Ag": 3.93, "Sn–Sn": 3.93, "Ag–Sn": 3.97}, "lowest_mixture_of_other_formulas": [{"formula": "SrAg2", "space_group": "Imma", "share_of_atoms": 0.5, "formation_energy_eV_per_atom": -0.287, "structure_is_from": "the Materials Project"}, {"formula": "Sr2Sn", "space_group": "Pnma", "share_of_atoms": 0.5, "formation_energy_eV_per_atom": -0.753, "structure_is_from": "the Materials Project"}], "energy_above_that_mixture_meV_per_atom": 98}, "structure": {"cell": {"a": 5.608, "b": 16.81, "c": 3.927}, "sites": [["Sr", "2a", 0, 0, 0], ["Sr", "4i", 0, 0.3317, 0], ["Ag", "4j", 0, 0.167, 0.5], ["Sn", "2c", 0.5, 0, 0.5]], "relaxed_in": "r²SCAN", "before_relaxation": {"source": "a calculated one from the Alexandria database", "space_group": "Cmmm", "cell": {"a": 5.647, "b": 16.925, "c": 3.938}, "sites": [["Sr", "2a", 0, 0, 0], ["Sr", "4i", 0, 0.3313, 0], ["Ag", "4j", 0, 0.1667, 0.5], ["Sn", "2c", 0.5, 0, 0.5]]}}, "notes_on_the_results": {"notes": ["No lower state came from starting with parallel or opposed spins."]}, "run_times": {"relaxation_and_ground_state": ["The learned potential PET-MAD, first guess at the structure, which DFT may not use (6 atoms): 10 s on 4 vCPUs (AMD EPYC).", "r²SCAN single point, 9 runs: from 9 s (6 atoms, 48 k-points, spin-polarised) to 21 s (12 atoms, 100 k-points, spin-polarised, light settings) on 4 vCPUs (AMD EPYC), summing to 2.2 min.", "r²SCAN single point, 3 runs (12 atoms, 120 k-points, spin-polarised, light settings): 8 to 11 s each on 16 vCPUs (AMD EPYC), summing to 27 s.", "r²SCAN relaxation, 2 runs (6 atoms): 9 s (240 k-points, 4 steps) and 14 s (486 k-points, 5 steps) on 16 vCPUs (AMD EPYC).", "r²SCAN single point with band energies (6 atoms, 240 k-points, bands at 214 k-points): 6 s on 16 vCPUs (AMD EPYC).", "r²SCAN single point with density of states (6 atoms, 96 k-points, 768-point k-mesh for the density of states): 17 s on 4 vCPUs (AMD EPYC).", "r²SCAN+SOC single point with density of states (6 atoms, 96 k-points, 768-point k-mesh for the density of states): 21 s on 16 vCPUs (AMD EPYC).", "Together these used 31 vCPU-minutes."]}}